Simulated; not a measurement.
{"formula": "ZnSe2O5", "space_group": "Pbcn", "property": "doping limits", "method": {"name": "r²SCAN supercells of the charged native defects, at one k-point, corrected for their size, and set against HSE06's band edges", "program": "VASP 6.6.1, with our DFT code for the band edges and the permittivity, and pydefect 0.10.1 for the correction", "known_error": "Where two crystals' limits differed by 0.75 eV or more, the one with the lower value had reached the higher measured carrier density in 26 of 26 p-type pairs, mostly against three oxides, and 36 of 47 n-type ones, and in wide gaps the limits can be too hopeful by 0.7 eV or more."}, "notes": ["The limits are from vacancies of Zn, Se and O; the vacancy of a whole Se₂O₅ ion; interstitial Zn, Se and O; the antisites O on Zn, O on Se, Zn on O, Se on O, Se on Zn and Zn on Se. Net charges are in brackets, with any spin. With its electrons paired, each is taken at its usual charges, or, if it has none, at growing charges of both signs, up to one that is too great for it, and beyond 4 only as far as its ions' full charges lead. Unpaired electrons are tried where one of those states has a level for them. A listed state needn't be the defect's stable one anywhere in the gap, and at a high charge may include carriers that the host traps beside it. No molecular ion was calculated as an interstitial. The supercell has 128 atoms, and its images lie 12.5 Å apart. There, at one mean-value k-point, away from Γ, VASP relaxed 120 defect structures with PBEsol, and then, with r²SCAN, each defect's best at each charge that it held. A relaxation stops, often at its first step in the second functional, once it is predicted to gain under 4 meV more in the first or 8 meV in the second, and that gain is counted. One that runs out of steps may have up to 50 meV left. The size correction (after Kumagai and Oba) uses a static permittivity of 9.5 to 15.0 by axis.", "A limit is the Fermi level at which the first of these native defects costs nothing, and says nothing of whether a dopant dissolves or is shallow.", "The remaining notes are on the crystal's structure and ground state.", "The gap in r²SCAN is typically 20 to 30% too narrow, by our tests."], "caution": "Some of these results are doubtful; see the notes after them.", "values": {"host_band_gap_eV": 4.41, "p_type_limit_above_valence_band_eV": 0.94, "n_type_limit_below_conduction_band_eV": 1.84, "growth_for_these_limits": "the one that needs the least gas"}, "structure": {"cell": {"a": 6.801, "b": 10.436, "c": 6.055}, "sites": [["Zn", "4c", 0, 0.0597, 0.25], ["Se", "8d", 0.1319, 0.3453, 0.0296], ["O", "4c", 0, 0.4309, 0.25], ["O", "8d", 0.1579, 0.0668, 0.5448], ["O", "8d", 0.1951, 0.2097, 0.1569]], "relaxed_in": "r²SCAN", "starting_structure": "a calculated one from the Materials Project"}, "ground_state": {"method": "r²SCAN", "program": "our DFT code", "energy_above_hull_meV_per_atom": 0, "magnetic_order": "none"}, "notes_on_the_results": {"notes": ["Aligned by the mean electrostatic potential, HSE06's valence-band top lies 0.54 eV below r²SCAN's, and its conduction-band bottom 0.36 eV above r²SCAN's, whose gap is 3.50 eV with the supercell's settings. The chemical potentials are bounded by the crystal's competing phases, calculated in our DFT code with r²SCAN at 0 K, and by O₂ at 1000 K and 1 bar, with free energies from CODATA and the NIST-JANAF tables. Any lower form of its own formula is ignored.", "p-type limit: 0.94 eV, counted from the valence-band top into the gap. With the Fermi level there, the O vacancy (2+) costs nothing. This is with chemical potentials, counted from the elements at 0 K, of −2.72 eV for Zn, 0.00 eV for Se and −1.08 eV for O, in equilibrium with elemental Se and solid ZnSeO₃ from the Materials Project. By these energies the crystal can't form from O₂ at 1000 K and 1 bar (−1.10 eV for O), so the growth that needs the least of that gas is taken, whether or not it is the best. For p-type doping it is usually the worst.", "In that growth, with the Fermi level at the valence-band top, the formation energies, in the order in which the donors would pin it, are −1.87 eV for the O vacancy (2+), −1.23 eV for Se on Zn (2+), −0.84 eV for interstitial Zn (2+), −1.56 eV for Zn on O (4+), −1.39 eV for interstitial Se (4+), −1.05 eV for Se on O (4+), −1.54 eV for Se on O (6+), −0.44 eV for the Se₂O₅ vacancy (2+), −0.89 eV for Se on O (5+, spin 1/2), −0.46 eV for Zn on O (3+, spin 1/2), −0.29 eV for interstitial Se (3+, spin 1/2), −0.03 eV for Se on O (3+, spin 1/2), 0.49 eV for Zn on O (2+), 0.27 eV for the O vacancy (+, spin 1/2), 0.71 eV for Se on O (2+), 1.19 eV for Se on Zn (+, spin 1/2), 1.26 eV for Se on O (+, spin 1/2), 1.30 eV for interstitial Zn (+, spin 1/2), 3.16 eV for Zn on O (+, spin 1/2), 6.64 eV for O on Se (2+), 5.68 eV for O on Zn (+, spin 1/2) and 6.31 eV for O on Se (+, spin 1/2). Where a defect costs more at a greater charge, by these energies it never takes that charge with the Fermi level in the gap. Around the O vacancy (2+), its nearest Se (at first 1.67 Å away) moves about 0.6 Å outwards.", "n-type limit: 1.84 eV, counted from the conduction-band bottom into the gap. With the Fermi level there, the Zn vacancy (2−) costs nothing. This is in the same growth.", "In that growth, with the Fermi level at the conduction-band bottom, the formation energies, in the order in which the acceptors would pin it, are −3.67 eV for the Zn vacancy (2−), −5.63 eV for O on Zn (4−), −2.39 eV for Zn on Se (2−), −2.07 eV for interstitial O (2−), −3.95 eV for the Se vacancy (4−), −2.84 eV for O on Zn (3−, spin 1/2), −2.77 eV for the Se vacancy (3−, spin 1/2), −2.97 eV for Se on O (4−), −1.32 eV for Se on O (2−), −2.89 eV for O on Se (6−), −1.24 eV for O on Se (4−), −0.49 eV for O on Zn (2−), −0.92 eV for Zn on O (4−), −0.02 eV for Zn on O (3−, spin 1/2), 0.57 eV for O on Se (2−), 0.75 eV for Zn on O (2−), 0.56 eV for interstitial O (−, spin 1/2), 0.75 eV for Se on O (−, spin 1/2), 0.84 eV for Zn on Se (−, spin 1/2), 2.78 eV for O on Se (−, spin 1/2) and 3.18 eV for Zn on O (−, spin 1/2). Around the Zn vacancy (2−), its 6 nearest O (at first 2.08 to 2.13 Å away) move about 0.2 Å outwards.", "HSE06 often falls short in a gap this wide. DD-RSH-CAM, a hybrid whose exact exchange follows the crystal's screening in r²SCAN, puts the band edges 5.6 eV apart, by our DFT code and without spin–orbit coupling. In oxides that is often 0.5 eV or more too wide. With its edges in place of HSE06's, the same defects would give a p-type limit of 1.74 eV and an n-type limit of 2.24 eV. In our tests on four oxides and nitrides, published n-type limits lay within about 0.2 eV of DD-RSH-CAM's, and three p-type ones between the two hybrids'.", "Interstitial Se (6+), interstitial Se (5+), O on Zn (2+), O on Se (4+), O on Se (3+), Se on Zn (4+), Se on Zn (3+) and O on Zn (−) are left out, since each doesn't hold that charge here, and takes electrons from the valence band or from distant atoms. O on Se (3−), O on Se (5−) and Se on O (3−) are left out, since each doesn't hold that charge here, and gives electrons to the conduction band or to distant atoms. Whether a defect holds a charge was tested only in PBEsol or r²SCAN, so a state that is left out might be held with the Fermi level between r²SCAN's band edge and HSE06's. A hole or an electron in a wide orbital that is made of a band's own states is taken to move with that band's edge from r²SCAN to HSE06. The formation energies above include that change, which is 0.54 eV for O on Zn (+, spin 1/2), 1.08 eV for O on Se (2+) and 0.54 eV for O on Se (+, spin 1/2)."]}, "run_times": {"this_property": ["Our DFT code, r²SCAN single point (32 atoms, 24 k-points): 18 s on 4 vCPUs (AMD EPYC).", "Our DFT code, HSE06 single point with band energies (32 atoms, 18 k-points, bands at 1 k-point): 2.3 min on 16 vCPUs (AMD EPYC).", "Our DFT code, r²SCAN single point with band energies (32 atoms, 75 k-points, bands at 4 k-points): 12 s on 16 vCPUs (AMD EPYC).", "Our DFT code, r²SCAN DFPT Γ-point phonons, permittivity and Born charges with their ground state (32 atoms, 24 k-points, further k-points of its own for the field's response): 1.7 min on 16 vCPUs (AMD EPYC).", "pydefect, finite-size charge corrections, 164 runs: 2 to 4 s each on 4 vCPUs, summing to 7.1 min.", "Our DFT code, r²SCAN DFPT permittivity and Born charges with their ground state (32 atoms, 24 k-points, further k-points of its own for the field's response): 30 s on 16 vCPUs (AMD EPYC).", "Our DFT code, RPA@r²SCAN dielectric matrix at one q-point with its ground state (32 atoms, 2 k-points, 1,793 empty bands, 150 eV screening cutoff): 82 s on 16 vCPUs (AMD EPYC).", "Our DFT code, DD-RSH-CAM single point (32 atoms, 18 k-points): 3.9 min on 16 vCPUs (AMD EPYC).", "Our DFT code, DD-RSH-CAM's screened stand-in single point with band energies (32 atoms, 18 k-points, bands at 1 k-point): 3.2 min on 16 vCPUs (AMD EPYC).", "Its runs, timed or not, include those on the perfect crystal, and any on an element, but not those behind its hull of competing phases."]}}